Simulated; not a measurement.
{"formula": "SrZnOTe", "space_group": "P6_3mc", "property": "Raman spectrum", "method": {"name": "harmonic modes at Γ, from force constants, Born charges and Raman tensors by perturbation theory in r²SCAN, with Placzek's formula for a powder's areas at 532 nm and 300 K, off resonance", "program": "The DFT code, with our own scripts for the modes, their symmetries and their areas", "known_error": "In our tests on 40 insulators, half of 110 measured Raman lines were met within 1.4%, and nine in ten within 7%; the line of largest area was the one that is measured strongest in 8 of 10 crystals (whose spectra we took from memory), and no efficiency was set against a measured one."}, "notes": ["Strongest means of largest area. Widths aren't calculated, and a narrow line may stand taller.", "Only a few kinds of bond are examined in naming a mode's motion, so it may also stretch others.", "Polar modes are given at their transverse frequencies, with only the Raman area that is scattered within about 15 cm⁻¹ of those. Their longitudinal and oblique waves scatter at other frequencies, and are left out of the lines, the total and the shares.", "Stability away from Γ wasn't calculated.", "The values leave out spin–orbit coupling.", "The remaining notes are on the crystal's structure and ground state.", "The gap of an oxide of Zn, Cd, In or tetravalent Sn in r²SCAN is often half the real one.", "With spin–orbit coupling a gap in r²SCAN is usually too narrow, so it needn't be nearer the real one than the gap without."], "caution": "Some of these results are doubtful; see the notes after them.", "values": {"lines_allowed_by_symmetry": 10, "strongest_line_cm-1": 155, "strongest_line_percent_of_area": 27, "strongest_line_efficiency_1e-9_per_cm_per_sr": 140, "total_efficiency_1e-9_per_cm_per_sr": 540, "lines": [{"frequency_cm-1": 42, "symmetry": "E2", "area_percent_of_strongest": null, "kinetic_energy_and_motion": "Te 49%, Zn 26%, Sr 20%"}, {"frequency_cm-1": 71, "symmetry": "E2", "area_percent_of_strongest": 47, "kinetic_energy_and_motion": "Sr 69%, Te 20%"}, {"frequency_cm-1": 83, "symmetry": "E1", "area_percent_of_strongest": 73, "kinetic_energy_and_motion": "Sr 60%, Te 27%"}, {"frequency_cm-1": 117, "symmetry": "A1", "area_percent_of_strongest": 58, "kinetic_energy_and_motion": "Sr 60%, Te 40%"}, {"frequency_cm-1": 155, "symmetry": "E1", "area_percent_of_strongest": 18, "kinetic_energy_and_motion": "Zn 70%, Te 30%; shifts ZnO groups"}, {"frequency_cm-1": 155, "symmetry": "E2", "area_percent_of_strongest": 100, "kinetic_energy_and_motion": "Zn 69%, Te 31%; shifts ZnO groups"}, {"frequency_cm-1": 182, "symmetry": "A1", "area_percent_of_strongest": 68, "kinetic_energy_and_motion": "Zn 64%, Te 17%; shifts ZnO groups"}, {"frequency_cm-1": 288, "symmetry": "E1", "area_percent_of_strongest": 6, "kinetic_energy_and_motion": "O 90%; turns ZnO groups"}, {"frequency_cm-1": 291, "symmetry": "E2", "area_percent_of_strongest": 1, "kinetic_energy_and_motion": "O 90%; turns ZnO groups"}, {"frequency_cm-1": 522, "symmetry": "A1", "area_percent_of_strongest": 7, "kinetic_energy_and_motion": "O 86%; stretches Zn–O"}], "optical_modes_by_where_symmetry_allows_them": {"Raman": "4E2", "Raman and infrared": "3A1 + 3E1", "neither Raman nor infrared": "4B1"}, "mean_electronic_permittivity": 5.45}, "structure": {"cell": {"a": 4.185, "c": 12.374}, "sites": [["Sr", "2b", "1/3", "2/3", 0], ["Zn", "2a", 0, 0, 0.1993], ["O", "2a", 0, 0, 0.0463], ["Te", "2b", "1/3", "2/3", 0.2878]], "relaxed_in": "r²SCAN", "starting_structure": "a calculated one, made by putting other elements into a structure from the Materials Project or the Crystallography Open Database and relaxing it with the learned potential PET-OMat"}, "ground_state": {"method": "r²SCAN", "program": "dft", "energy_above_hull_meV_per_atom": 12, "magnetic_order": "none"}, "notes_on_the_results": {"notes": ["Its lines under 50 cm⁻¹ aren't counted among the strongest, in the shares or in the efficiencies. They lie close to the laser's own line, and their areas go nearly as the inverse square of an unsure frequency. As calculated, and in percent of the strongest line above 50 cm⁻¹, the area is 14 at 42 cm⁻¹.", "The line at 83 cm⁻¹ is 73% as strong as the strongest, so the calculation's error could make them change places.", "With a least direct gap of only 2.48 eV in r²SCAN, the Raman strengths are rough, and in our test a gap of 1.2 eV gave ZnO the wrong strongest line. They grow fast as a gap narrows, so any error in the gap shows in them, and a laser of 2.33 eV that is near the real gap, or above it, gives other strengths, by resonance."]}, "run_times": {"this_property": ["r²SCAN DFPT Γ-point phonons, permittivity and Born charges with their ground state (8 atoms, 147 k-points, 243-point k-mesh for the density and further k-points of its own for the field's response): 52 s on 16 vCPUs (AMD EPYC).", "r²SCAN DFPT Raman tensors and χ⁽²⁾ with their ground state (8 atoms, 72 k-points, 400-point k-mesh for the density and further k-points of its own for the field's response): 1.7 min on 16 vCPUs (AMD EPYC).", "Together these used 41 vCPU-minutes."]}}